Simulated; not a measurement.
{"formula": "ZnMoO4", "space_group": "C2/c", "property": "infrared spectrum", "method": {"name": "r²SCAN+rVV10, from the harmonic vibrations at Γ and the Born charges, with the response to a field in r²SCAN", "program": "dft", "known_error": "In our tests of r²SCAN on 200 measured infrared and Raman lines of 41 crystals, half of the frequencies were within 1.6% and nine in ten within 7%, soft ones worst, but no intensity was compared with a measurement."}, "notes": ["By symmetry, the optical modes are 8Ag + 10Bg, seen in Raman spectra alone; and 7Au + 8Bu, seen in infrared spectra alone.", "Only a few kinds of bond are examined in naming a mode's motion, so it may also stretch others.", "The lines are at their harmonic, transverse frequencies. Stability away from Γ wasn't calculated. Intensities are areas, averaged over directions and for a mole of the formula as it's written. A relative one has the largest as 100, and is null where symmetry forbids the line. Brackets give the direction of the field that is absorbed. Only the main shares of the kinetic energy are given.", "The remaining notes are on the crystal's structure and ground state.", "The gap in r²SCAN+rVV10 is typically 20 to 30% too narrow, by our tests."], "caution": "The crystal's structure or ground state is in some doubt; see the notes after the results.", "structure": {"cell": {"a": 6.372, "b": 12.316, "c": 4.742, "beta": 131.13}, "sites": [["Zn", "4e", 0, 0.1084, 0.25], ["Mo", "4e", 0, 0.5959, 0.25], ["O", "8f", 0.2309, 0.4558, 0.2437], ["O", "8f", 0.2248, 0.3205, 0.7548]], "relaxed_in": "r²SCAN+rVV10", "starting_structure": "a calculated one from the Alexandria database"}, "values": {"infrared_active_lines": 15, "strongest_line_cm-1": 613, "its_intensity_km_per_mol": 1833, "total_intensity_km_per_mol": 5233, "highest_polar_longitudinal_frequency_cm-1": 940, "lines": [{"frequency_cm-1": 74, "symmetry": "Bg", "relative_intensity": null, "raman_active": true, "kinetic_energy": "Mo 46%, Zn 37%, O 17%", "motion": "shifts MoO₄ groups"}, {"frequency_cm-1": 97, "symmetry": "Au (∥ b)", "relative_intensity": 0, "raman_active": false, "kinetic_energy": "Zn 64%, Mo 24%"}, {"frequency_cm-1": 97, "symmetry": "Ag", "relative_intensity": null, "raman_active": true, "kinetic_energy": "Zn 75%"}, {"frequency_cm-1": 136, "symmetry": "Bu (⊥ b)", "relative_intensity": 10, "raman_active": false, "kinetic_energy": "O 55%, Zn 40%"}, {"frequency_cm-1": 145, "symmetry": "Bg", "relative_intensity": null, "raman_active": true, "kinetic_energy": "Zn 48%, O 27%, Mo 25%"}, {"frequency_cm-1": 158, "symmetry": "Ag", "relative_intensity": null, "raman_active": true, "kinetic_energy": "O 64%, Zn 20%, Mo 15%"}, {"frequency_cm-1": 163, "symmetry": "Bg", "relative_intensity": null, "raman_active": true, "kinetic_energy": "Zn 40%, O 38%, Mo 22%"}, {"frequency_cm-1": 171, "symmetry": "Bu (⊥ b)", "relative_intensity": 21, "raman_active": false, "kinetic_energy": "O 59%, Zn 40%"}, {"frequency_cm-1": 200, "symmetry": "Au (∥ b)", "relative_intensity": 0, "raman_active": false, "kinetic_energy": "O 96%", "motion": "turns MoO₄ groups"}, {"frequency_cm-1": 216, "symmetry": "Bg", "relative_intensity": null, "raman_active": true, "kinetic_energy": "Zn 42%, O 39%, Mo 20%"}, {"frequency_cm-1": 217, "symmetry": "Bu (⊥ b)", "relative_intensity": 18, "raman_active": false, "kinetic_energy": "O 59%, Mo 32%", "motion": "bends MoO₄ groups"}, {"frequency_cm-1": 223, "symmetry": "Ag", "relative_intensity": null, "raman_active": true, "kinetic_energy": "Mo 53%, O 46%", "motion": "shifts MoO₄ groups"}, {"frequency_cm-1": 296, "symmetry": "Bu (⊥ b)", "relative_intensity": 0, "raman_active": false, "kinetic_energy": "O 48%, Mo 34%, Zn 18%", "motion": "bends MoO₄ groups"}, {"frequency_cm-1": 337, "symmetry": "Bg", "relative_intensity": null, "raman_active": true, "kinetic_energy": "O 60%, Mo 35%", "motion": "bends MoO₄ groups"}, {"frequency_cm-1": 338, "symmetry": "Ag", "relative_intensity": null, "raman_active": true, "kinetic_energy": "O 98%", "motion": "bends MoO₄ groups"}, {"frequency_cm-1": 342, "symmetry": "Bg", "relative_intensity": null, "raman_active": true, "kinetic_energy": "O 72%, Mo 18%"}, {"frequency_cm-1": 361, "symmetry": "Au (∥ b)", "relative_intensity": 1, "raman_active": false, "kinetic_energy": "O 98%", "motion": "bends MoO₄ groups"}, {"frequency_cm-1": 366, "symmetry": "Bu (⊥ b)", "relative_intensity": 13, "raman_active": false, "kinetic_energy": "O 68%, Zn 28%", "motion": "stretches Zn–O"}, {"frequency_cm-1": 392, "symmetry": "Bg", "relative_intensity": null, "raman_active": true, "kinetic_energy": "O 84%", "motion": "stretches Zn–O"}, {"frequency_cm-1": 408, "symmetry": "Au (∥ b)", "relative_intensity": 9, "raman_active": false, "kinetic_energy": "O 82%, Mo 16%", "motion": "bends MoO₄ groups"}, {"frequency_cm-1": 428, "symmetry": "Bu (⊥ b)", "relative_intensity": 3, "raman_active": false, "kinetic_energy": "O 93%", "motion": "turns MoO₄ groups"}, {"frequency_cm-1": 448, "symmetry": "Ag", "relative_intensity": null, "raman_active": true, "kinetic_energy": "O 98%", "motion": "bends MoO₄ groups"}, {"frequency_cm-1": 463, "symmetry": "Bg", "relative_intensity": null, "raman_active": true, "kinetic_energy": "O 90%", "motion": "turns MoO₄ groups"}, {"frequency_cm-1": 474, "symmetry": "Ag", "relative_intensity": null, "raman_active": true, "kinetic_energy": "O 96%", "motion": "bends MoO₄ groups"}, {"frequency_cm-1": 490, "symmetry": "Au (∥ b)", "relative_intensity": 4, "raman_active": false, "kinetic_energy": "O 97%", "motion": "bends MoO₄ groups"}, {"frequency_cm-1": 613, "symmetry": "Bu (⊥ b)", "relative_intensity": 100, "raman_active": false, "kinetic_energy": "O 82%, Mo 18%", "motion": "stretches Mo–O antisymmetrically"}, {"frequency_cm-1": 698, "symmetry": "Au (∥ b)", "relative_intensity": 27, "raman_active": false, "kinetic_energy": "O 90%", "motion": "stretches Mo–O antisymmetrically"}, {"frequency_cm-1": 717, "symmetry": "Bg", "relative_intensity": null, "raman_active": true, "kinetic_energy": "O 94%", "motion": "stretches Mo–O antisymmetrically"}, {"frequency_cm-1": 730, "symmetry": "Ag", "relative_intensity": null, "raman_active": true, "kinetic_energy": "O 93%", "motion": "stretches Mo–O"}, {"frequency_cm-1": 822, "symmetry": "Bu (⊥ b)", "relative_intensity": 69, "raman_active": false, "kinetic_energy": "O 80%, Mo 20%", "motion": "stretches Mo–O antisymmetrically"}, {"frequency_cm-1": 825, "symmetry": "Bg", "relative_intensity": null, "raman_active": true, "kinetic_energy": "O 80%, Mo 20%", "motion": "stretches Mo–O antisymmetrically"}, {"frequency_cm-1": 880, "symmetry": "Au (∥ b)", "relative_intensity": 10, "raman_active": false, "kinetic_energy": "O 97%", "motion": "stretches Mo–O symmetrically"}, {"frequency_cm-1": 903, "symmetry": "Ag", "relative_intensity": null, "raman_active": true, "kinetic_energy": "O 91%", "motion": "stretches Mo–O"}]}, "ground_state": {"method": "r²SCAN+rVV10", "program": "dft", "energy_above_hull_meV_per_atom": 49, "magnetic_order": "none"}, "notes_on_the_results": {"notes": ["The Born charges, as means over directions and each element's atoms, are 2.59 for Zn, 5.37 for Mo and −1.99 for O. A line's dipole needn't follow from the mean Born charges, since their principal values run from 1.58 to 3.32 for Zn, from 4.33 to 6.91 for Mo and from −3.86 to −0.84 for O.", "The remaining notes are on the crystal's structure and ground state.", "The crystal lies 49 meV per atom above another structure of this formula, one from the Materials Project in space group P2/c.", "Another structure of this formula, a measured one (COD 1528282) in space group P-1, lies 12 meV per atom below the crystal."]}, "run_times": {"this_property": ["r²SCAN+rVV10 finite-difference Γ-point phonons with their ground state (12 atoms, 75 k-points): 65 s on 16 vCPUs (Intel Xeon).", "r²SCAN DFPT permittivity and Born charges with their ground state (12 atoms, 75 k-points, further k-points of its own for the field's response): 10 s on 16 vCPUs (Intel Xeon).", "Together these used 20 vCPU-minutes."]}}